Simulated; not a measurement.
{"property": "capture of carriers at a defect's level", "host": "Hf₀.₅Zr₀.₅O₂ in hafnia's polar orthorhombic form, with Hf and Zr in alternate (001) planes", "formula": "HfZrO4", "space_group": "Pc", "defect": "Mg on a site of Hf next to Sr on a site of Hf", "symbol": "Mg_Hf–Sr_Hf", "level": "(-1/-2)", "method": "Every value is calculated by DFT, and not measured, in our plane-wave PAW DFT code. Each is under its method's name: the screened hybrid HSE06; DD-r²SCAN, which is r²SCAN with a share of 1/ε∞ = 0.205 of unscreened exact exchange; the middle-range hybrid HISS; or plain r²SCAN, whose gap is too narrow. The cell has 144 sites, on r²SCAN's lattice, with one mean-value k-point and smooth cutoffs centred on 510 eV (HSE06 and HISS) and 540 eV (DD-r²SCAN and r²SCAN). Each charge's start came from a search of many sites, shapes and spins in r²SCAN and HSE06, on an earlier build. HSE06 relaxed those starts. To find two states that a downhill path joins, one charge's structure is then given the other charge and relaxed. Each method relaxed both states at those spins, and followed each along the line through the minima, with closed shells kept unpolarised. Lower electronic states were searched for at both minima's structures, and not at the other points. The points take a looser SCF tolerance than the default, which moved a test's energy by under 0.2 meV. Where the carrier leaves its orbital on the defect, the difference of the two curves is extended as a straight line. Levels have Kumagai and Oba's correction (Phys. Rev. B 89, 195205), and count from that method's own band edges. The ions beyond the cell are added, as a second vibration that a point charge displaces, to the relaxation energies, Huang–Rhys factors, light, barriers and cross-sections. Cross-sections follow Alkauskas, Yan and Van de Walle (Phys. Rev. B 90, 075202), on each method's anharmonic curves. All take HSE06's electron–phonon coupling with the bands within 26 meV of the edge, uncorrected for the cell's charge, and a point charge's Sommerfeld factor at HSE06's harmonic mean mass. That analysis is by our own code. There is no spin–orbit coupling, dispersion term, vibrational entropy or narrowing of the gap by vibrations.", "lab_check": {"result": "This kind missed most of the marks that were set before it was compared with measurements. Only its levels passed. The figures are HSE06's, mostly for Si, Ge and GaN, and no gate oxide or silicon nitride was checked.", "levels": "Passed in HSE06 and DD-r²SCAN, and missed in the other two. 55 of 57 were found, and missed by 0.13 eV on average (10% of the gap), and by up to 0.67. DD-r²SCAN's missed by 0.13, HISS's by 0.18 and r²SCAN's by 0.28. Differences within a host missed by 0.14 eV, which is 90% of their mean size, though those over 0.2 eV had the right sign in 93% of pairs. The only three in oxides (Ga₂O₃ and ZnO) were all about 0.4 eV too shallow (34 to 71% of their depth). HSE06's gaps of GaN and AlN are 8% too narrow, and the other hybrids' 5 to 16% too wide. Oxides' gaps may be further off.", "relaxation_energies": "Missed. 20 were too large by 0.17 eV on average (53% of the measured mean), as an offset and not a factor, and the other hybrids' were larger still. In GaN about 0.07 eV of that comes from how the measured ones are defined. Changes within a host were good to 28%, and those over 0.1 eV had the right sign in 96% of pairs. Ten phonon energies were 37% too low, largely as they leave out the ions beyond the cell.", "light": "Missed. All 16 energies were too low, by 0.45 eV on average (17%; DD-r²SCAN's missed by 12% and HISS's by 11%) and by up to 1.3 in ZnO, though changes over 0.2 eV within a host all had the right sign. Ten widths in GaN were within 11% on average, but their order was unreliable.", "cross_sections": "Missed badly. 30 of 44 got a value. The 16 that release under three times their relaxation energy were off by a median factor of 10, and by up to 10⁵. The other 14 were off by a median factor of about 6,000, and by up to 10¹⁰ or more, nearly all too low, as were all 7 at attractive centres.", "barriers": "Missed. The cross-sections' own had a value for only 11, which missed by 0.02 eV on average, or as much as their size. Of the 16 classical barriers on the curves, 8 were under 0.1 eV, and the rest were 0.12 to 2.3 eV. So a high barrier or a small cross-section here doesn't show that the real capture is slow."}, "known_error": "A random sample, of 69 levels of 25 defects, was repeated in HSE06 in a cell about twice as large, at one k-point. In gaps over 2 eV the levels moved by 0.3% of the gap on average, the relaxation energies by 1.5% of their mean and the barriers by 5% of theirs. In narrower gaps those were 1.3%, 7% and 27%, the last mostly in a few cases. Cross-sections typically moved under twofold, but at worst by over 10⁵ (in Ge). By the later, fuller set of those repeats, about one in nine distances between the minima, and one in seven Huang–Rhys factors, moved by 10% or more. Searching 26 crossings in all coordinates changed their barriers by about 20% of their mean, and lowered 5 by over 0.1 eV. In a small cell, VASP's HSE06 repeated 172 sums of the two relaxation energies to 0.3% of their mean in the wider gaps, and to 0.5% in the narrower. In one more it ended in another electronic state, and was 55% higher. A barrier that rests on an extended curve is rough. Searching 61 defects again, with three times the random moves, found a lower state at 7 of their 183 stable charges (4%).", "definitions": "Q is the mass-weighted distance along the straight line from the higher charge's minimum (x = 0) to the lower's (x = 1). A charge's relaxation energy is its energy at the other's structure above its own minimum. Its phonon energy is from the cell's curvature along Q about that minimum, and its Huang–Rhys factor counts the phonons in its relaxation. A barrier on the curves is the least classical energy at which the two states meet, with the carrier at its band's edge. Tunnelling or a crossing off the line can make a real activation energy far lower, and a repulsive centre's field adds to it. Marcus's is (released − λ)²/4λ, for the mean relaxation energy λ, where the two are within twofold. A capture is inverted if it releases more than the final charge's relaxation energy. Light's energies are vertical ones, between the level and that band's edge. They're given where they lie in the gap and both charges keep the carrier on the defect, and don't show that it glows. A width is at half height, for a Gaussian. It takes one vibration along the line for all those in the cell, and so is narrower than they would give wherever soft and stiff ones both take part. A cross-section is for direct capture by many phonons alone, into one final structure, and is the coefficient over √(3kT/m), with the density-of-states mass. It leaves out capture through excited or hydrogen-like states, other vibrations, Auger capture and light, so a real one can be far larger. The carrier is taken to be in its band, though many oxides trap holes by themselves. A host's atom between the sites, with an empty site beside it, has sometimes just swung aside by about 1 Å, with its bonds whole. A small v is a vacancy.", "notes_with_values_in_HSE06_unless_they_name_another_method": ["In this host HSE06 traps a hole with no defect, about 0.35 eV from its band's edge. So a defect binds one only by as much as its level is deeper than that.", "Some of these results are doubtful; see the notes after them."], "band_gap_eV": {"HSE06": 5.62, "DD-r²SCAN": 6.33, "HISS": 6.49, "r²SCAN": 4.47}, "level_above_valence_band_eV": {"HSE06": 0.93, "DD-r²SCAN": 1.3, "HISS": 1.35, "r²SCAN": 0.32}, "distance_between_the_minima_u½Å": {"HSE06": 3.09, "DD-r²SCAN": 3.09, "HISS": 3.13, "r²SCAN": 2.81}, "longest_move_of_an_atom_Å": {"HSE06": 0.39, "DD-r²SCAN": 0.4, "HISS": 0.4, "r²SCAN": 0.35}, "part_of_each_relaxation_energy_from_ions_beyond_the_cell_eV": 0.29, "states": [{"charge": -1, "net_spin_μB": 1, "structure_in_HSE06": "One O lies between the sites, with 1 O at 1.45 Å, 1 Mg at 2.03 Å, 1 Zr at 2.15 Å, 1 Sr at 2.69 Å and 1 Hf at 2.88 Å. One Mg lies 0.48 Å from a 7-fold site of Hf, with 6 O at 1.95 to 2.54 Å. One Sr lies 0.38 Å from a 7-fold site of Hf, with 8 O at 2.31 to 2.75 Å. A 3-fold site of O is empty, 1.01 Å from the O, 2.46 Å from the Mg and 1.72 Å from the Sr. Of the host's other atoms, these have drawn together: O–Hf from 3.44 to 2.80 Å.", "relaxation_is_a_rough_one_from_an_extended_curve_in": "HSE06, DD-r²SCAN and r²SCAN", "relaxation_energy_eV": {"HSE06": 1.15, "DD-r²SCAN": 1.23, "HISS": 1.33, "r²SCAN": 0.82}, "phonon_energy_meV": {"HSE06": 32, "DD-r²SCAN": 32, "HISS": 34, "r²SCAN": 27}, "Huang_Rhys_factor": {"HSE06": 31.0, "DD-r²SCAN": 33.0, "HISS": 34.0, "r²SCAN": 23.0}}, {"charge": -2, "net_spin_μB": 0, "structure_in_HSE06": "One O lies between the sites, with 1 O at 1.45 Å, 1 Mg at 2.03 Å, 1 Zr at 2.15 Å and 1 Sr at 2.68 Å. One Mg lies 0.48 Å from a 7-fold site of Hf, with 5 O at 1.95 to 2.35 Å. One Sr lies 0.37 Å from a 7-fold site of Hf, with 8 O at 2.33 to 2.88 Å. A 3-fold site of O is empty, 1.01 Å from the O, 2.46 Å from the Mg and 1.71 Å from the Sr.", "relaxation_energy_eV": {"HSE06": 1.66, "DD-r²SCAN": 1.7, "HISS": 1.82, "r²SCAN": 1.33}, "phonon_energy_meV": {"HSE06": 33, "DD-r²SCAN": 34, "HISS": 35, "r²SCAN": 32}, "Huang_Rhys_factor": {"HSE06": 45.0, "DD-r²SCAN": 45.0, "HISS": 48.0, "r²SCAN": 36.0}}], "electron_capture": {"reaction": "Mg_Hf–Sr_Hf(-1) + e⁻ → Mg_Hf–Sr_Hf(-2)", "centre": "repulsive", "energy_released_eV": {"HSE06": 4.69, "DD-r²SCAN": 5.03, "HISS": 5.14, "r²SCAN": 4.15}, "barrier_rests_on_an_extended_curve_in": "r²SCAN", "Marcus's_barrier_eV": {"HSE06": 1.93, "DD-r²SCAN": 2.17, "HISS": 2.02, "r²SCAN": 2.2}, "emitted_light_eV": {"HSE06": 3.04, "DD-r²SCAN": 3.33, "HISS": 3.32, "r²SCAN": 2.82}, "its_width_at_0_K_eV": {"HSE06": 0.67, "DD-r²SCAN": 0.67, "HISS": 0.7, "r²SCAN": 0.62}, "absorbed_light_that_frees_the_carrier_eV": {"HISS": 6.47}, "direct_multiphonon_cross_section_at_300_K_cm²": {"HSE06": "under 1e-24", "DD-r²SCAN": "under 1e-24", "HISS": "under 1e-24", "r²SCAN": "under 1e-24"}, "in_HSE06": {"coupling_eV_per_u½Å": 0.012, "coupling_taken_at": "Mg_Hf–Sr_Hf(-1)", "Sommerfeld_factor_at_300_K": 0.015}}, "hole_capture": {"reaction": "Mg_Hf–Sr_Hf(-2) + h⁺ → Mg_Hf–Sr_Hf(-1)", "centre": "attractive", "energy_released_eV": {"HSE06": 0.93, "DD-r²SCAN": 1.3, "HISS": 1.35, "r²SCAN": 0.32}, "barrier_rests_on_an_extended_curve_in": "HSE06, DD-r²SCAN and r²SCAN", "barrier_on_the_curves_eV": {"HSE06": 0.01, "DD-r²SCAN": 0.0, "HISS": 0.0, "r²SCAN": 0.08}, "Marcus's_barrier_eV": {"HSE06": 0.04, "DD-r²SCAN": 0.0, "HISS": 0.01, "r²SCAN": 0.13}, "absorbed_light_that_frees_the_carrier_eV": {"HSE06": 2.58, "DD-r²SCAN": 3.0, "HISS": 3.18, "r²SCAN": 1.65}, "doubts_on_the_cross_section": "A value over 1.7e-14 cm² passes what s-wave scattering allows at 300 K, so it only shows that the capture is very fast.", "direct_multiphonon_cross_section_at_300_K_cm²": {"HSE06": 5e-13, "DD-r²SCAN": 7.9e-13, "HISS": 9.3e-13, "r²SCAN": 3.4e-14}, "its_range_among_the_hybrids_in_decades": 0.3, "in_HSE06": {"coupling_eV_per_u½Å": 0.038, "coupling_taken_at": "Mg_Hf–Sr_Hf(-1)", "Sommerfeld_factor_at_300_K": 18.0, "coefficient_at_300_K_cm³_per_s": 3.7e-06, "cross_section_cm²": {"150 K": 1.1e-12, "450 K": 3.1e-13}, "its_activation_energy_near_300_K_eV": -0.03}}, "agreement_between_methods": {"the_level_lies": {"in the gap's lower half": "HSE06, DD-r²SCAN, HISS and r²SCAN"}, "the_lower_barrier_on_the_curves_is": {"the hole's": "HSE06, DD-r²SCAN, HISS and r²SCAN"}, "the_electron's_capture_is": {"inverted": "HSE06, DD-r²SCAN, HISS and r²SCAN"}, "the_hole's_capture_is": {"not inverted": "HSE06 and r²SCAN", "inverted": "DD-r²SCAN and HISS"}, "range_of_λ_among_the_hybrids_as_percent_of_its_mean": 12}, "atoms_in_HSE06": {"orbital_that_takes_the_carrier": "By Löwdin's projections at x = 0.5 and one k-point, which can make like atoms differ, it has 39% on O15 (mostly p) and 38% on O12 (mostly p), and 9% on the half of the atoms that is furthest from the defect.", "bonds_and_near_distances_that_change_most_Å_from_-1_to_-2": ["O12–O15 2.19 → 2.66", "O12–Hf1 2.798 → 3.219", "O12–Sr1 2.659 → 2.403", "O5–Sr1 2.755 → 2.880", "Zr2–O12 2.098 → 1.983", "Zr3–O14 2.214 → 2.312", "O13–Zr2 2.123 → 2.216"], "columns": "atom | place at x = 0, in Å from the defect's middle | move to x = 1, in Å | moments at x = 0 and 1, in μB | Bader charges likewise", "nearest_atoms": ["O1 | 0.07 -0.83 -0.52 | 0.00 0.00 0.00 | 0.00 0.00 | -0.77 -0.77", "Mg1 | -1.64 -0.75 0.58 | -0.01 0.00 -0.01 | 0.00 0.00 | 1.76 1.76", "Sr1 | 1.11 1.49 0.35 | 0.01 0.01 -0.03 | 0.02 0.00 | 1.62 1.62", "O2 | -0.10 -2.21 -0.93 | 0.00 0.00 0.00 | 0.00 0.00 | -0.78 -0.79", "O3 | -2.76 -1.95 1.64 | 0.00 0.00 -0.01 | 0.00 0.00 | -1.43 -1.44", "O4 | -2.17 0.86 -0.43 | 0.00 0.01 0.00 | 0.00 0.00 | -1.43 -1.44", "O5 | -0.58 0.20 2.10 | -0.10 -0.03 0.03 | 0.03 0.00 | -1.42 -1.43", "Zr1 | 1.09 -0.98 -2.41 | 0.00 0.00 0.00 | 0.00 0.00 | 2.70 2.69", "O6 | -0.18 2.90 1.65 | -0.01 -0.01 -0.01 | 0.00 0.00 | -1.37 -1.37", "O7 | -2.93 -1.97 -0.97 | 0.00 0.00 -0.01 | 0.00 0.00 | -1.39 -1.39", "O8 | 3.12 0.63 -0.55 | 0.02 -0.01 -0.02 | 0.00 0.00 | -1.38 -1.37", "O9 | -0.35 2.86 -1.04 | -0.02 0.01 -0.01 | 0.00 0.00 | -1.38 -1.38", "O10 | -0.06 -2.40 1.68 | 0.03 0.00 -0.01 | 0.00 0.00 | -1.38 -1.38", "O11 | 2.62 3.11 1.61 | -0.01 0.04 0.02 | 0.01 0.00 | -1.37 -1.37", "Zr2 | 0.90 -1.03 2.94 | 0.05 0.07 -0.05 | 0.00 0.00 | 2.71 2.71", "Zr3 | 3.72 1.86 2.84 | -0.10 -0.09 0.02 | 0.00 0.00 | 2.72 2.72", "O13 | -0.29 -2.29 4.17 | 0.01 0.00 0.00 | 0.00 0.00 | -1.38 -1.39", "O14 | 5.26 2.79 1.57 | -0.03 -0.02 0.00 | 0.00 0.00 | -1.39 -1.39", "Hf1 | 1.31 1.77 5.34 | 0.03 -0.01 0.04 | 0.00 0.00 | 2.78 2.77"]}, "curves_in_HSE06": {"columns": "x | Q in u½Å | the cell's energy in eV above its own minimum, of Mg_Hf–Sr_Hf(-1) | of Mg_Hf–Sr_Hf(-2). Brackets mark a point that the curve leaves out, as one charge's electrons are changing their state there or before it, and a dash one that wasn't obtained.", "points": ["-1.33 | -4.11 | 2.620 | (7.843)", "-1.01 | -3.12 | 1.423 | 5.911", "-0.69 | -2.13 | 0.623 | 4.119", "-0.37 | -1.13 | 0.167 | 2.642", "0.00 | 0.00 | 0.000 | 1.370", "0.25 | 0.77 | 0.067 | 0.754", "0.50 | 1.54 | 0.249 | 0.328", "0.75 | 2.32 | 0.506 | 0.080", "1.00 | 3.09 | (0.744) | 0.000", "1.33 | 4.10 | (0.886) | 0.133", "1.70 | 5.25 | – | 0.593", "2.08 | 6.43 | – | 1.399", "2.48 | 7.66 | – | 2.604"]}, "host_crystal": {"primitive_cell_Å": ["0.0000 5.0511 0.0000", "-0.0077 0.0000 5.0781", "5.2654 0.0000 -0.0080"], "supercell_matrix": [[-2, 1, -1], [1, -2, -1], [-1, -2, 1]], "nearest_image_Å": 12.5, "means_over_directions_in_r²SCAN": {"optical_permittivity": 4.88, "static_permittivity": 23.6, "mean_longitudinal_optical_phonon_meV": 83}, "masses_of_one_band_and_valley_in_HSE06": {"electron": {"density_of_states": 1.8, "harmonic_mean": 1.8}, "hole": {"density_of_states": 2.5, "harmonic_mean": 1.7}}}, "notes_on_the_results": {"notes_with_values_in_HSE06_unless_they_name_another_method": ["This Mg_Hf–Sr_Hf(-1) lies 0.06 eV above the lowest that was found at that charge, and so is metastable. The level between the two charges' lowest states is at 0.99 eV from the valence band's edge.", "Mg_Hf–Sr_Hf(-1) is never the lowest charge (a negative U), by at least 0.15 eV: 0 and -2 are equal at 1.14 eV from the valence band's edge."]}, "run_times": ["HSE06 relaxation and search for lower electronic states in our DFT code, 4 runs (144 atoms): 29 to 47 s each on one H100.", "HSE06 in our DFT code: both charges' relaxations, the points of both curves, and the searches for lower electronic states (144 atoms): 242 s on one H100.", "HSE06 relaxation of the perfect supercell, and band edges in the primitive cell, in our DFT code (144 atoms): 24 s on one H200.", "HSE06 electron–phonon couplings with the band edges in our DFT code (144 atoms): 104 s on one H100.", "DD-r²SCAN in our DFT code: both charges' relaxations, the points of both curves, and the searches for lower electronic states (144 atoms): 309 s on one H100.", "DD-r²SCAN relaxation of the perfect supercell, and band edges in the primitive cell, in our DFT code (144 atoms): 24 s on one H200.", "HISS in our DFT code: both charges' relaxations, the points of both curves, and the searches for lower electronic states (144 atoms): 282 s on one H100.", "HISS relaxation of the perfect supercell, and band edges in the primitive cell, in our DFT code (144 atoms): 34 s on one H200.", "r²SCAN in our DFT code: both charges' relaxations, the points of both curves, and the searches for lower electronic states (144 atoms): 1,076 s on 32 vCPUs (AMD EPYC 9755).", "r²SCAN relaxation of the perfect supercell, and band edges in the primitive cell, in our DFT code (144 atoms): 17 s on 32 vCPUs (AMD EPYC)."]}